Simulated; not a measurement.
{"formula": "Mg2CrNb2O8", "space_group": "C2/c", "property": "Bader charges", "method": {"name": "r²SCAN+U (U = 1 eV on Cr), with Bader's analysis of the density", "program": "our DFT code", "known_error": "In our tests on over 100 crystals, our DFT code's and VASP's mean charges of an element differed by 0.01 e in the median, and by about 0.3 e at most, in perchlorates, where our DFT code's match a calculation with all the electrons."}, "notes": ["Sites are numbered by element in the order of the structure's list, and are given only where an element's atoms differ by 0.05 e or more.", "A Bader charge is not an oxidation state: in a salt it's usually smaller, and in an alloy it also counts how the atoms share the space.", "Our own script averages the atoms' charges, and gives any maximum of the density on a bond between two like atoms of a non-metal or metalloid to those atoms.", "The remaining notes are on the crystal's structure and ground state.", "In our tests on oxides, the gap in r²SCAN with a U missed measured ones by 0.5 eV on average, and was about as often too wide as too narrow.", "r²SCAN+U can choose the wrong magnetic order, or give one to a crystal that really has none."], "values": {"mean_charges_e": {"Mg": 1.75, "Cr": 1.64, "Nb": 2.81, "O": -1.35}, "charges_of_unlike_sites_e": {"O1": -1.21, "O2": -1.24, "O3": -1.47, "O4": -1.47}, "mean_basin_volumes_Å3": {"Mg": 4.7, "Cr": 9.5, "Nb": 9.3, "O": 13.5}}, "structure": {"cell": {"a": 19.036, "b": 5.975, "c": 5.13, "beta": 90.6}, "sites": [["Mg", "8f", 0.2291, 0.1407, 0.2468], ["Cr", "4e", 0, 0.1491, 0.25], ["Nb", "8f", 0.1167, 0.3349, 0.7414], ["O", "8f", 0.0583, 0.1323, 0.5774], ["O", "8f", 0.0719, 0.3882, 0.0745], ["O", "8f", 0.1878, 0.3969, 0.4528], ["O", "8f", 0.1909, 0.1451, 0.8816]], "relaxed_in": "r²SCAN+U (U = 1 eV on Cr)", "starting_structure": "a calculated one from the Materials Project"}, "ground_state": {"method": "r²SCAN+U", "program": "our DFT code", "energy_above_hull_meV_per_atom": 61, "magnetic_order": "antiferromagnetic"}, "notes_on_the_results": {"notes": ["The remaining notes are on the crystal's structure and ground state.", "The crystal's relaxation began in space group Cc with 26 atoms in the primitive cell, and ended within 0.03 Å of the higher symmetry of space group C2/c."]}, "run_times": {"this_property": ["Our DFT code, r²SCAN+U single point with Bader charges (26 atoms, 128 k-points, spin-polarised): 93 s on 16 vCPUs (AMD EPYC)."]}}